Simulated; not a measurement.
{"formula": "Ra4NiRe2O12", "space_group": "R-3m", "property": "magnetic ground state among collinear orders", "method": {"name": "r²SCAN+U (U = 2.4 eV on Ni)", "program": "dft", "known_error": "On oxides and halides with a U in our tests, it told rightly whether a magnet has a net moment or is an antiferromagnet in 158 of 184, missed measured ordered moments by 0.3 μB on average, and gave an order to 10 of 11 that really have none."}, "notes": ["The moments are spins alone, and a site's is that within a sphere whose radius is about 0.4 of its atom's shortest bond.", "A label such as O2 counts that element's sites, in the structure's order.", "The values with spin–orbit coupling rest on a further run, with no atom moved and the spins started along c. All the others leave it out.", "Nearly all the compounds of Ra from which the hull is built are copies of like elements' compounds, so a missing competing phase is likelier than usual.", "In our tests on oxides of divalent Mn or Ni, the gap in r²SCAN with a U was mostly too narrow, by up to 1.8 eV."], "caution": "Some of these results are doubtful; see the notes after them.", "structure": {"cell": {"a": 5.805, "c": 28.34}, "sites": [["Ra", "6c", 0, 0, 0.1303], ["Ra", "6c", 0, 0, 0.292], ["Ni", "3a", 0, 0, 0], ["Re", "6c", 0, 0, 0.4179], ["O", "18h", 0.1529, 0.8471, 0.4527], ["O", "18h", 0.1565, 0.8435, 0.6231]], "relaxed_in": "r²SCAN+U (U = 2.4 eV on Ni)", "starting_structure": "a guess, made by putting other elements into another crystal's structure, with its cell estimated from like compounds, by learned potentials and a fit to DFT's volumes"}, "values": {"magnetic_order": "ferromagnetic", "kind_of_order_is_decided_in_this_method": false, "net_moment_μB_per_formula_unit": 2.0, "magnetisation_T": 0.085, "site_moments_μB": {"Ni": 1.75, "O2": 0.03}, "with_spin_orbit": {"sizes_of_spin_moments_μB": {"Ni": 1.74}, "net_spin_moment_μB_per_formula_unit": 2.0}, "without_it_on_the_same_k_points": {"sizes_of_spin_moments_μB": {"Ni": 1.75}, "net_spin_moment_μB_per_formula_unit": 2.0}, "list_of_orders": [{"order": "spins opposed in none of the Ni–Ni pairs at 5.80 Å and all at 10.02 Å", "energy_meV_per_magnetic_atom": 0.0}, {"order": "parallel spins", "energy_meV_per_magnetic_atom": 0}, {"order": "spins opposed in 2/3 of the Ni–Ni pairs at 5.80 Å and 2/3 at 10.02 Å", "energy_meV_per_magnetic_atom": 0.1}, {"order": "spins opposed in 2/3 of the Ni–Ni pairs at 5.80 Å and 1/3 at 10.02 Å", "energy_meV_per_magnetic_atom": 0.1}]}, "ground_state": {"method": "r²SCAN+U", "program": "dft", "energy_above_hull_meV_per_atom": 0}, "notes_on_the_results": {"notes": ["By their coarse meshes of k-points, the list's energies can be several meV off.", "The lowest orders that were compared lie within 1 meV per magnetic atom of each other, so in this method the crystal would order only below about 10 K, if at all, unless other pairs of spins couple more strongly.", "The magnetic order is undecided, since the lowest states are too close to rank with confidence. One of them has opposed spins and no net moment, and the values are for another.", "This is the lowest state found from five collinear starts. The list's distances and energies, per Ni, are from rougher runs with fewer k-points, on the structure relaxed from parallel spins. With the full k-points, and relaxed only where that promised a gain, the best other state lies within 0.1 meV per Ni of it. The list leaves out the state without moments, which lies at +2756."]}}